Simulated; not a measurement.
{"formula": "Ca2LaNbO6", "space_group": "P2_1/c", "property": "band gap", "method": {"name": "HSE06, without phonons or spin–orbit coupling, but for the values that name the coupling", "program": "dft"}, "notes": ["Coordinates of k are in the reciprocal axes of the conventional cell.", "The remaining notes are on the crystal's structure and ground state.", "The crystal lies 68 meV per atom above another structure of this formula, one built by analogy with a form of Ca₂NdNbO₆, in space group Pc."], "structure": {"cell": {"a": 5.643, "b": 5.998, "c": 10.029, "beta": 124.75}, "sites": [["Ca", "4e", 0.244, 0.0496, 0.7332], ["La", "2a", 0, 0, 0], ["Nb", "2d", 0.5, 0, 0.5], ["O", "4e", 0.1541, 0.0779, 0.2774], ["O", "4e", 0.2485, 0.6658, 0.0441], ["O", "4e", 0.4243, 0.2243, 0.087]], "relaxed_in": "r²SCAN", "starting_structure": "a calculated one from the Open Quantum Materials Database"}, "values": {"band_gap_eV": 4.84, "gap_type": "indirect", "valence_top_at": "zone-boundary point k = (0.5, 0, −1)", "conduction_bottom_at": "Γ", "least_direct_gap_eV": 5.06, "least_direct_gap_at": "Γ", "band_gap_with_spin_orbit_eV": 4.84}, "ground_state": {"method": "r²SCAN", "program": "dft", "energy_above_hull_meV_per_atom": 68, "band_gap_eV": 3.81, "magnetic_order": "none"}, "notes_on_the_results": {"notes": ["Spin–orbit coupling doesn't change the gap in r²SCAN on this structure, and so is taken not to change HSE06's."], "on_the_method": {"known_error": "In our tests on 35 oxides of early transition metals to which it gave over 4 eV, HSE06's gap was always wider than the measured one, mostly an edge of absorption, by 1.0 eV on average."}}, "run_times": {"this_property": ["HSE06 single point with band energies (20 atoms, 24 k-points, bands at 6 k-points): 25 s on 16 vCPUs (Intel Xeon).", "r²SCAN+SOC single point with band energies (20 atoms, 36 k-points, with a search for the band edges over many further k-points): 17 s on 16 vCPUs (AMD EPYC).", "Together these used 11 vCPU-minutes.", "Of these, the runs added for a study of the band edges with spin–orbit coupling (methods run: r²SCAN+SOC) used 4.5 vCPU-minutes.", "A calculation may also rest on runs that weren't added for it."]}}